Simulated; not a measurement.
{"formula": "Fr2Pd3US6", "space_group": "Fmmm", "property": "magnetic ground state among collinear orders", "method": {"name": "r²SCAN+rVV10", "program": "dft", "known_error": "On compounds of Ce, Yb and the actinides in our tests, it told rightly whether a magnet has a net moment or is an antiferromagnet in 29 of 41, and gave moments to 30 of 43 that have no magnetic order."}, "notes": ["The moments are spins alone, and a site's is that within a sphere whose radius is about 0.4 of its atom's shortest bond.", "The values with spin–orbit coupling rest on a further run, with no atom moved and the spins started along c. All the others leave it out. A small change in an actinide's spin doesn't show that the coupling matters little.", "Nearly all the compounds of Fr from which the hull is built are copies of like elements' compounds, so a missing competing phase is likelier than usual.", "A partly filled 5f shell has several states in r²SCAN, and a calculation can end in one that is up to 0.1 eV per atom above the lowest, with another gap and another ranking of the magnetic orders.", "The moments on uranium are the spins alone, without the orbital moment, which opposes the spin and is usually as large or larger. The real moments on uranium, and their order, may be quite different, or they may vanish.", "r²SCAN puts the filled 5f levels of uranium too high and the empty ones too low, so the real gap may be much wider than r²SCAN's.", "The ground state's band edges weren't searched for again with spin–orbit coupling, so its gap with that may be too wide. The ground state's two gaps alone don't show whether spin–orbit coupling has inverted the bands.", "With spin–orbit coupling a gap in r²SCAN+rVV10 is usually too narrow, unless the bands are inverted, so it needn't be nearer the real one than the gap without."], "caution": "Some of these results are doubtful; see the notes after them.", "structure": {"cell": {"a": 9.777, "b": 15.453, "c": 17.027}, "sites": [["Fr", "8f", 0.25, 0.25, 0.25], ["Fr", "8h", 0, 0.205, 0], ["Pd", "8g", 0.3264, 0, 0], ["Pd", "16n", 0.1623, 0, 0.1573], ["U", "8i", 0, 0, 0.3315], ["S", "16m", 0, 0.1024, 0.2002], ["S", "32p", 0.1904, 0.1041, 0.3999]], "relaxed_in": "r²SCAN+rVV10", "starting_structure": "a guess, made by putting other elements into another crystal's structure, with its cell estimated from like compounds, by learned potentials and a fit to DFT's volumes"}, "values": {"magnetic_order": "ferromagnetic", "kind_of_order_is_decided_in_this_method": false, "net_moment_μB_per_formula_unit": 2.0, "magnetisation_T": 0.072, "site_moments_μB": {"U": 1.8}, "with_spin_orbit": {"sizes_of_spin_moments_μB": {"U": 1.67}, "net_spin_moment_μB_per_formula_unit": 1.89}, "without_it_on_the_same_k_points": {"sizes_of_spin_moments_μB": {"U": 1.8}, "net_spin_moment_μB_per_formula_unit": 2.0}, "list_of_orders": [{"order": "spins opposed in none of the U–U pairs at 5.62 Å, none at 5.74 Å and all at 8.21 Å", "energy_meV_per_magnetic_atom": -0.9}, {"order": "parallel spins", "energy_meV_per_magnetic_atom": 0}, {"order": "spins opposed in none of the U–U pairs at 5.62 Å, all at 5.74 Å and none at 8.21 Å", "energy_meV_per_magnetic_atom": 0.7}, {"order": "spins opposed in none of the U–U pairs at 5.62 Å, all at 5.74 Å and all at 8.21 Å", "energy_meV_per_magnetic_atom": 0.8}, {"order": "spins opposed in all of the U–U pairs at 5.62 Å, none at 5.74 Å and none at 8.21 Å", "energy_meV_per_magnetic_atom": 2.0}]}, "ground_state": {"method": "r²SCAN+rVV10", "program": "dft", "energy_above_hull_meV_per_atom": 0}, "notes_on_the_results": {"notes": ["By their coarse meshes of k-points, the list's energies can be several meV off.", "One compound that might be among its lowest competing phases, Fr₂Pd₄U₆S₁₇ (structure by analogy, space group P4/mnc, with 58 atoms in its primitive cell), went uncalculated, so the energy above the hull may be too low.", "The magnetic order is undecided, since the lowest states are too close to rank with confidence. One of them has opposed spins and no net moment, and the values are for another.", "This is the lowest state found from 11 collinear starts. The list's distances and energies, per U, are from rougher runs with fewer k-points, on the structure relaxed from parallel spins. With the full k-points, and relaxed only where that promised a gain, the best other state lies 0.1 meV per U higher. The gap depends on the order: in r²SCAN+rVV10 and on the same k-points, another state, with opposed spins and no net moment, has a gap that is 0.05 eV wider. In the rougher runs, an opposed order at +2.1 meV per U has a gap in r²SCAN+rVV10 that is 0.26 eV wider than parallel spins'. The list leaves out further states, from +1.0 up."]}}